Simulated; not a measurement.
{"formula": "Y15Si9C", "space_group": "P6_3mc", "property": "Bader charges", "method": {"name": "r²SCAN, with Bader's analysis of the density", "program": "our DFT code", "known_error": "In our tests on over 100 crystals, our DFT code's and VASP's mean charges of an element differed by 0.01 e in the median, and by about 0.3 e at most, in perchlorates, where our DFT code's match a calculation with all the electrons."}, "notes": ["Sites are numbered by element in the order of the structure's list, and are given only where an element's atoms differ by 0.05 e or more.", "A Bader charge is not an oxidation state: in a salt it's usually smaller, and in an alloy it also counts how the atoms share the space.", "Our own script averages the atoms' charges, and gives any maximum of the density on a bond between two like atoms of a non-metal or metalloid to those atoms.", "Electrons between the atoms, as in an electride, count as an atom's unless the density has a maximum there."], "caution": "The crystal's structure or ground state is in some doubt; see the notes after the results.", "structure": {"cell": {"a": 14.595, "c": 6.49}, "sites": [["Y", "6c", 0.0808, 0.9192, 0], ["Y", "6c", 0.2543, 0.7457, 0.45], ["Y", "6c", 0.4127, 0.5873, 0.0121], ["Y", "12d", 0.0146, 0.3406, 0.736], ["Si", "6c", 0.1321, 0.8679, 0.4661], ["Si", "6c", 0.1991, 0.8009, 0.0168], ["Si", "6c", 0.4666, 0.5334, 0.4737], ["C", "2b", "1/3", "2/3", 0.2323]], "relaxed_in": "r²SCAN", "starting_structure": "a calculated one from the Materials Cloud three-dimensional crystals database, as copied in the data set Massive Atomic Diversity"}, "values": {"mean_charges_e": {"Y": 1.53, "Si": -2.23, "C": -2.43}, "charges_of_unlike_sites_e": {"Y1": 1.41, "Y2": 1.58, "Y3": 1.58, "Y4": 1.53}, "mean_basin_volumes_Å3": {"Y": 17.6, "Si": 34.4, "C": 21.1}, "electrons_outside_the_atoms_per_formula_unit": 0.38}, "ground_state": {"method": "r²SCAN", "program": "our DFT code", "energy_above_hull_meV_per_atom": 0, "magnetic_order": "ferromagnetic", "kind_of_order_is_decided_in_this_method": false}, "notes_on_the_results": {"notes": ["The density has maxima away from the nuclei, whose 0.38 electrons per formula unit belong to no atom.", "The remaining notes are on the crystal's structure and ground state.", "DFT often gives a metal weak moments that the real one lacks, so this one's may not be real."]}, "run_times": {"this_property": ["Our DFT code, r²SCAN single point with Bader charges (50 atoms, 128 k-points, spin-polarised): 6.3 min on 16 vCPUs (AMD EPYC)."]}}